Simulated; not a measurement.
{"formula": "V3Si", "space_group": "Pm-3n", "property": "relaxed structure and ground state", "method": {"name": "rev-vdW-DF2", "program": "VASP 6.6.1", "in_general": "The crystal is relaxed with density functional theory in VASP, a plane-wave PAW code, using rev-vdW-DF2, a nonlocal van der Waals functional, with spin. DFT starts from a learned potential's guess (PET-MAD or PET-OMat) where that lies near the starting structure, and from the starting structure too where the guess goes far. A few collinear magnetic orders are tried wherever a moment survives, and the relaxation keeps the starting symmetry unless such an order lowers it. All this is at 0 K, for perfectly ordered crystals, without zero-point energy, spin–orbit coupling or a Hubbard U. VASP gives the energies, forces and stresses, and our own optimiser moves the atoms and the cell, with the stress corrected for the finite cutoff."}, "structure": {"cell": {"a": 4.677}, "sites": [["V", "6c", 0.25, 0, 0.5], ["Si", "2a", 0, 0, 0]], "relaxed_in": "rev-vdW-DF2", "starting_structure": "a measured one from the Crystallography Open Database", "before_relaxation": {"space_group": "Pm-3n", "cell": {"a": 4.732}, "sites": [["V", "6c", 0.25, 0, 0.5], ["Si", "2a", 0, 0, 0]]}}, "values": {"volume_Å3_per_atom": 12.78, "density_g_per_cm3": 5.87, "formation_energy_eV_per_atom": -0.457, "band_gap_eV": 0.0, "magnetic_order": "none"}, "measured": ["Measured at an unlisted temperature: a = 4.732 Å (Kitchingman et al., Journal of Applied Crystallography 12, 473, 1979; COD 2300555). The relaxed volume is 3.5% smaller."], "notes_on_the_results": {"notes": ["Relaxed V₃Si: space group Pm-3n, 8 atoms in the primitive cell, 12.78 Å³ per atom, 5.87 g/cm³", "Neighbours: V has 10 V (2 at 2.34 and 8 at 2.86 Å) and 4 Si at 2.61 Å. Si has 12 V at 2.61 Å [icosahedron].", "Formation energy: −0.457 eV per atom, from bcc V (space group Im-3m) and Si (space group Fd-3m).", "Magnetism: no moments. No lower state came from starting with parallel or opposed spins.", "Band gap (rev-vdW-DF2): none, so it is a metal. The density of states at the Fermi level, averaged over about 0.1 eV, is 1.93 per eV per atom."]}, "run_times": {"this_calculation": ["VASP, rev-vdW-DF2 single point, 8 runs (8 atoms): from 31 s (256 k-points, light settings) to 2.0 min (256 k-points, spin-polarised, light settings) on 16 vCPUs, summing to 9.8 min.", "VASP, rev-vdW-DF2 single point, 3 runs (16 atoms, 128 k-points, spin-polarised, light settings): 2.2 to 3.8 min each on 32 vCPUs, summing to 9.7 min.", "The learned potential PET-OMat, finite-difference Hessian to precondition DFT's relaxation (8 atoms): 14 s on 4 vCPUs (Intel Xeon).", "VASP, rev-vdW-DF2 relaxation (8 atoms, 256 k-points, 3 steps): 86 s on 16 vCPUs (Intel Xeon).", "VASP, rev-vdW-DF2 single point with band energies (8 atoms, 500 k-points, bands at 72 k-points): 64 s on 16 vCPUs (AMD EPYC).", "Together these used 8.4 vCPU-hours."]}}